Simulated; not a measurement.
{"formula": "TmCo4B4", "space_group": "P4_2/nmc", "property": "orbital make-up of the electronic states", "method": {"name": "r²SCAN, with Löwdin's projections of the states", "program": "our DFT code", "known_error": "In our tests on 61 crystals, our DFT code and VASP agreed within 0.05 eV on a centre and 1 point on a share nine times in ten, but another choice of orbitals often changes a share by 10 to 60% of itself, and typically moves a centre by 0.1 eV, or by 0.3 for an early metal's d and 0.7 for a metal's p."}, "notes": ["Our DFT code projects the states on free atoms' orbitals, made orthogonal by Löwdin's method, and our own script averages over energy, so counts and shares are approximate.", "A shell's centre is the mean energy of the middle 80% of its filled states, over all its element's atoms, and its marks are the means around their 10% and 90% points. Its count includes its share of the bonds, so a formally empty shell has one too.", "Energies are from the Fermi level, and states are counted down to −12 eV, or −17 for Tm 5d and B 2p. A shell may have gaps between its marks, so its centre is a mean and needn't be a level. Weight in a distant band can pull a mark far out, and the centre too.", "Densities of states are of both spins, and are converged to about 5%, except beside narrow peaks and in dips. Those at the Fermi level are averaged over about 0.1 eV, so beside a steep edge they take in its tail.", "The rest of the states lies in shells that aren't named, such as most elements' outer s, or in no orbital, as between the atoms. Most metals' empty p shells aren't projected on, so their neighbours' counts and shares take in part of that weight.", "The d shell of Tm is wide enough to take in part of the neighbours' states, so its weight in the filled states and at the Fermi level can be too high.", "The remaining notes are on the crystal's structure and ground state.", "Tm is calculated as trivalent, with its 4f electrons held in the core, so their moment and levels are left out. Its PAW file is pslibrary's, regenerated with an added f projector that was set by agreement with VASP.", "r²SCAN can give a metal moments that are too large, or that the real one lacks, and can choose the wrong order."], "caution": "The crystal's structure or ground state is in some doubt; see the notes after the results.", "structure": {"origin_choice": 2, "cell": {"a": 4.969, "c": 6.879}, "sites": [["Tm", "2a", 0.75, 0.25, 0.75], ["Co", "8g", 0.25, 0.5042, 0.6148], ["B", "8g", 0.25, 0.0741, 0.9097]], "relaxed_in": "r²SCAN", "starting_structure": "a calculated one from the Materials Project"}, "values": {"filled_shells": {"Tm 5d": {"electrons_per_atom": 2.2, "centre_eV": -3.94, "lower_mark_eV": -9.4, "upper_mark_eV": -0.7}, "Co 3d": {"electrons_per_atom": 7.8, "centre_eV": -2.49, "lower_mark_eV": -5.1, "upper_mark_eV": -0.9}, "B 2p": {"electrons_per_atom": 2.6, "centre_eV": -4.67, "lower_mark_eV": -8.2, "upper_mark_eV": -1.8}}, "states_at_the_fermi_level_per_eV_per_atom": 0.34, "mean_states_per_eV_per_atom_in_ranges_from_the_fermi_level": {"−1.5 to 0 eV": 0.79, "−0.3 to 0 eV": 0.42, "0 to 0.3 eV": 0.38, "0 to 1.5 eV": 0.48}, "shares_at_the_fermi_level_percent": {"Co 3d": 66, "B 2p": 20, "Tm 5d": 8, "the rest": 5}, "states_at_the_fermi_level_per_eV_per_atom_of_its_element": {"Tm 5d": 0.26, "Co 3d": 0.51, "B 2p": 0.15}}, "ground_state": {"method": "r²SCAN", "program": "our DFT code", "energy_above_hull_meV_per_atom": 0, "magnetic_order_without_4f_moments": "antiferromagnetic", "kind_of_order_is_decided_in_this_method": false}, "notes_on_the_results": {"notes": ["Within 1.5 eV of the Fermi level the density of states, per eV and atom and averaged over about 0.1 eV, is highest (1.31) at −1.20 eV. It stays above half of that from −2.98 to −0.83 eV, which reaches beyond those 1.5 eV. Within 1.5 eV of the Fermi level it is lowest (0.29) at the upper end of that range.", "The remaining notes are on the crystal's structure and ground state.", "The magnetic order is undecided, since the lowest states are too close to rank with confidence.", "In its magnetic order, a distortion shifts atoms by up to 0.01 Å, which is averaged out in the structure that is given."]}, "run_times": {"this_property": ["Our DFT code, r²SCAN single point with density of states (36 atoms, 6×6×6 k-mesh, 11×11×11 k-mesh for the density of states, spin-polarised): 2.8 min on 16 vCPUs (AMD EPYC)."]}}